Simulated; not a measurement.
{"formula": "KGaSnSe4", "space_group": "I222", "property": "relaxed structure and ground state", "method": {"name": "PBEsol", "program": "VASP 6.6.1", "in_general": "The crystal is relaxed with density functional theory in VASP, a plane-wave PAW code, using PBEsol, a GGA functional, with spin. DFT starts from a learned potential's guess (PET-MAD or PET-OMat) where that lies near the starting structure, and from the starting structure too where the guess goes far. A few collinear magnetic orders are tried wherever a moment survives, and the relaxation keeps the starting symmetry unless such an order lowers it. All this is at 0 K, for perfectly ordered crystals, without zero-point energy, spin–orbit coupling, a Hubbard U or long-range dispersion forces. VASP gives the energies, forces and stresses, and our own optimiser moves the atoms and the cell, with the stress corrected for the finite cutoff.", "caveats": ["The real crystal is tetragonal, of the TlSe type, with Ga and Sn mixed on one site and half its K sites empty. This is an ordered model of it, in I222."]}, "values": {"volume_Å3_per_atom": 30.46, "density_g_per_cm3": 4.23, "formation_energy_eV_per_atom": -0.67, "band_gap_eV": 1.56, "least_direct_gap_eV": 1.56, "magnetic_order": "none"}, "structure": {"cell": {"a": 6.417, "b": 8.159, "c": 8.146}, "sites": [["K", "2a", 0, 0, 0], ["Ga", "2c", 0, 0, 0.5], ["Sn", "2d", 0, 0.5, 0], ["Se", "8k", 0.2367, 0.1677, 0.6623]], "relaxed_in": "PBEsol", "starting_structure": "a guess, made by ordering the partly filled sites of an entry of the Crystallography Open Database", "before_relaxation": {"space_group": "I222", "cell": {"a": 6.403, "b": 8.186, "c": 8.186}, "sites": [["K", "2a", 0, 0, 0], ["Ga", "2c", 0, 0, 0.5], ["Sn", "2d", 0, 0.5, 0], ["Se", "8k", 0.235, 0.1625, 0.6625]]}}, "notes_on_the_results": {"notes": ["Relaxed KGaSnSe₄: space group I222, 7 atoms in the primitive cell, 30.46 Å³ per atom, 4.23 g/cm³", "Neighbours: K has 8 Se (4 at 3.43 and 4 at 3.46 Å). Ga has 4 Se at 2.43 Å [GaSe₄ tetrahedron, angles 103 to 114°]. Sn has 4 Se at 2.54 Å [SnSe₄ tetrahedron, angles 97 to 117°]. Se has 1 Ga at 2.43 Å, 1 Sn at 2.54 Å (Ga–Se–Sn 80°) and 2 K at 3.43 and 3.46 Å. The shortest Ga–Sn distance is 3.21 Å.", "Formation energy: −0.670 eV per atom, from bcc K (space group Im-3m), α-Ga (space group Cmce), white Sn (space group I4_1/amd; PBEsol puts this form 30 meV per atom lower than grey Sn) and trigonal Se (space group P3_121).", "Magnetism: no moments survive from a start with parallel spins.", "Band gap (PBEsol): 1.56 eV, direct, at the zone-boundary point k = (0, 1, 0). Here k is in the reciprocal axes of the conventional cell."]}, "run_times": {"this_calculation": ["The learned potential PET-MAD, first guess at the structure, which DFT may not use (7 atoms): 12 s on 4 vCPUs (AMD EPYC).", "VASP, PBEsol single point, 2 runs (7 atoms): 27 s (96 k-points) and 31 s (3×3×3 k-mesh, spin-polarised, light settings) on 16 vCPUs.", "The learned potential PET-OMat, finite-difference Hessian to precondition DFT's relaxation (7 atoms): 11 s on 4 vCPUs (AMD EPYC).", "VASP, PBEsol relaxation (7 atoms, 3×3×3 k-mesh, 3 steps): 44 s on 16 vCPUs (AMD EPYC).", "VASP, PBEsol single point with band energies (7 atoms, 45 k-points, bands at 75 k-points): 49 s on 16 vCPUs (AMD EPYC).", "Together these used 42 vCPU-minutes."]}}